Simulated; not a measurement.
{"property": "XPS core-level shifts at a defect", "host": "silicon", "formula": "Si", "space_group": "Fd-3m", "defect": "Sn on a site of Si", "symbol": "Sn_Si(0)", "charge": 0, "series": ["Core-level shifts of the host's atoms around a guest on a site of Si in silicon"], "method": "Every value is calculated by DFT, and not measured, in the plane-wave PAW program VASP 6.6.1. The cell has 216 sites, on a lattice from r²SCAN in our DFT code, with one mean-value k-point, a cutoff of 320 eV and the PAW files Si_GW and Sn_d. The start is the lowest state of this charge in an earlier search of many sites, shapes and spins, in r²SCAN and HSE06. Its relaxation is in the meta-GGA r²SCAN, as a closed shell. That state's bonds, charges and core levels are used to choose at most three atoms, within 5.5 Å of the defect. On that structure, r²SCAN, the screened hybrid HSE06 and the GGA PBEsol give each one's binding energy as the difference of two total energies (ΔSCF), without and with a whole core hole. Its electron leaves the cell, the valence electrons relax, and the atoms and the other core electrons are held. The hole has no spin, and there is no spin–orbit coupling. Such an energy holds a constant of the PAW file, so only its shift is given, from a reference in the same supercell. Our own code aligns each cell with the perfect one by its far atoms' core levels, and takes out the potential of a charged defect's images, as Kumagai and Oba's point charges (Phys. Rev. B 89, 195205) in the crystal's calculated static permittivity. The warm-ups start from neutral atoms' density, which in a charged cell draws a harmless warning from VASP's mixer (BRMIX).", "definitions": "A positive shift is to a higher binding energy. It's that between two peaks of one sample, with one Fermi level, in the limit of few defects. A defect that moves the Fermi level also moves all the peaks together, which isn't counted. A charged defect's own potential is counted, with no screening by free carriers or by a nearby defect of the other sign. The initial-state part is from the Kohn–Sham core level in the ground state, and the screening part is the rest, which is negative where the electrons screen the hole better than at the reference. The final state is the one that an SCF with a closed shell reached, and there are no satellites, widths or intensities. Few atoms lie beside a dilute defect, so a shift doesn't show that its peak could be seen. A small v is a vacancy.", "lab_check": "This method missed its lab check, whose mark was a mean miss of 25%. On 36 shifts of a host's atom with one or two known bonds changed, r²SCAN's mean miss was 0.63 eV, or 56% of the measured shifts' mean size (59% in HSE06 and 52% in PBEsol). Of the 34 that were measured at 0.3 eV or more, it gave 33 the right sign and 1 almost no shift, but it gave the smaller shift of Si–H in silicon the wrong sign. All are lines of O, C, Si, Ge or As, so no metal's line was checked, and none was measured at a lone defect in a bulk crystal. They are of the same bond at a surface, at an interface or in a film, where its strain, screening and charge differ. Our shift was too large in 13 of the 14 where our defect was charged (mostly O–H), and too small in 15 of the 22 where it was neutral. On 6 shifts between two forms of a guest, mostly in heavily doped or implanted samples, r²SCAN's mean miss was 2.55 eV (89%), with every sign right. Most of that miss is from two shifts in SiO₂ between forms of opposite charge, which it made about 2.5 times too large.", "known_error": "In our tests in r²SCAN, a cell about twice as large moved 35 shifts at 16 charged defects by a mean 0.02 eV (1.5% of their mean size) and at most 0.08, and 12 shifts at 6 neutral ones by a mean 0.04 eV (6%) and at most 0.15, at a deep defect in silicon. A cutoff of 600 eV with harder PAW files for the light elements moved 20 shifts by a mean 0.01 eV (0.7%). Like atoms' core levels in the perfect cells differ by up to 0.04 eV, and mostly by under 0.01, so a shift of under 0.1 eV means little. Searching 61 defects again, with three times the random moves, found a lower state at 7 of their 183 stable charges (4%).", "notes": ["Sn's own line isn't given, as this defect is the reference for Sn's other forms in this crystal.", "With one k-point, atoms that should be alike beside a deep defect in silicon can differ in their places and shifts, and the most shifted of them is the one given. ", "In our tests on a few gas molecules, the frozen core of this PAW file for Si made Si 2p shifts about 10% larger than all-electron ΔSCF's in PySCF with bonds to F or Cl, and about 20% with bonds to O."], "lines": [{"line": "Si 2p", "atom": "Si2", "which": "the Si whose bonds the defect changes most, or one of several such, which is on or near a site of its own, 2.5 Å from the nearest part of the defect", "neighbours_in_r²SCAN": "3 Si at 2.34 Å and 1 Sn at 2.53 Å", "against": "the line of Si in the perfect crystal", "shift_eV": {"r²SCAN": -0.15, "HSE06": -0.16, "PBEsol": -0.13}, "agreement_between_methods": "The three methods agree on the sign. They span 0.03 eV, or 20% of their mean size.", "parts_in_r²SCAN_eV": {"initial_state": -0.1, "screening": -0.05}, "alignment_and_images_included_in_r²SCAN_eV": 0.03, "reference_sites_in_r²SCAN": [{"neighbours": "4 Si at 2.36 Å"}]}], "structure_in_r²SCAN": {"shape": "One Sn lies on a 4-fold site of Si, with 4 Si at 2.53 Å.", "largest_force_eV_per_Å": 0.02, "triplet_above_the_closed_shell_at_this_structure_and_k_point_eV": 1.08, "nearest_and_most_shifted_atoms": {"columns": "atom, x, y and z (Å from the defect's middle), and initial-state shift (eV; Si 2p) from its own site in the perfect crystal, or for one of the defect's own atoms from its reference", "rows": ["Sn1 0.000 0.000 0.000 –", "Si2 1.462 -1.460 -1.462 -0.10", "Si3 -1.460 1.462 -1.462 -0.10", "Si4 1.462 1.462 1.460 -0.10", "Si5 -1.462 -1.462 1.462 -0.10", "Si6 -2.754 -2.754 0.002 -0.01", "Si7 -2.754 -0.001 2.754 -0.01", "Si8 -0.001 -2.754 2.754 -0.01", "Si9 -2.753 0.004 -2.755 -0.01", "Si10 -2.753 2.755 -0.004 -0.01", "Si11 2.755 -2.753 -0.004 -0.01", "Si12 0.004 -2.753 -2.755 -0.01", "Si13 2.755 0.004 2.754 -0.01", "Si14 0.004 2.755 2.754 -0.01", "Si15 -0.001 2.755 -2.755 -0.01", "Si16 2.755 2.755 0.001 -0.01", "Si17 4.086 -1.359 1.359 +0.03", "Si18 1.360 4.087 -1.360 +0.03", "Si19 1.360 1.360 -4.086 +0.03", "Si20 4.087 1.360 -1.360 +0.03"]}, "primitive_cell_Å": ["0.0000 2.7221 -2.7221", "-2.7221 -2.7221 0.0000", "0.0000 2.7221 2.7221"], "supercell_matrix": [[-3, -6, -3], [-3, 0, 3], [-3, 0, -3]], "nearest_image_Å": 16.3}, "run_times": ["r²SCAN relaxation in VASP, with core levels and a triplet's single point (216 atoms): 833 s on 16 vCPUs (AMD EPYC).", "r²SCAN relaxation of the perfect cell in VASP, with core levels and Bader charges (216 atoms): 466 s on 16 vCPUs (AMD EPYC).", "r²SCAN single point in VASP, and its Bader charges in critic2 (216 atoms): 447 s on 16 vCPUs (Intel Xeon).", "r²SCAN single points without a core hole and with each, in VASP, from a semilocal warm-up, 2 runs (216 atoms): 436 to 488 s each on 16 vCPUs (AMD EPYC, Intel Xeon).", "HSE06 single point without a core hole, in VASP, from a semilocal warm-up, 2 runs (216 atoms): 1,251 to 1,424 s each on 16 vCPUs (AMD EPYC).", "HSE06 single point with a core hole, in VASP, from a semilocal warm-up, 2 runs (216 atoms): 858 to 870 s each on 16 vCPUs (AMD EPYC).", "PBEsol single points without a core hole and with each, in VASP, from a semilocal warm-up, 2 runs (216 atoms): 297 to 444 s each on 16 vCPUs (AMD EPYC).", "PBEsol single point without a core hole, in VASP, from a semilocal warm-up (216 atoms): 156 s on 16 vCPUs (AMD EPYC)."]}